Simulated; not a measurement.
{"formula": "Na3SrEu2Sb3", "space_group": "Amm2", "property": "Bader charges", "method": {"name": "r²SCAN+rVV10, with Bader's analysis of the density", "program": "our DFT code", "known_error": "In our tests on over 100 crystals, our DFT code's and VASP's mean charges of an element differed by 0.01 e in the median, and by about 0.3 e at most, in perchlorates, where our DFT code's match a calculation with all the electrons."}, "notes": ["Sites are numbered by element in the order of the structure's list, and are given only where an element's atoms differ by 0.05 e or more.", "A Bader charge is not an oxidation state: in a salt it's usually smaller, and in an alloy it also counts how the atoms share the space.", "Our own script averages the atoms' charges, and gives any maximum of the density on a bond between two like atoms of a non-metal or metalloid to those atoms.", "Electrons between the atoms, as in an electride, count as an atom's unless the density has a maximum there.", "The values leave out spin–orbit coupling.", "The remaining notes are on the crystal's structure and ground state.", "r²SCAN can make the volume of a compound of divalent Eu 5% too small."], "caution": "The crystal's structure or ground state is in some doubt; see the notes after the results.", "values": {"mean_charges_e": {"Na": 0.77, "Sr": 1.37, "Eu": 1.26, "Sb": -2.07}, "charges_of_unlike_sites_e": {"Sb1": -2.12, "Sb2": -2.05}, "mean_basin_volumes_Å3": {"Na": 10.2, "Sr": 22.7, "Eu": 25.4, "Sb": 57.0}}, "structure": {"cell": {"a": 4.808, "b": 14.127, "c": 8.09}, "sites": [["Na", "2a", 0, 0, 0], ["Na", "4d", 0, 0.1207, 0.3628], ["Sr", "2b", 0.5, 0, 0.6631], ["Eu", "4e", 0.5, 0.2088, 0.0351], ["Sb", "2b", 0.5, 0, 0.2379], ["Sb", "4d", 0, 0.1687, 0.744]], "relaxed_in": "r²SCAN+rVV10", "starting_structure": "a calculated one from the Open Quantum Materials Database"}, "ground_state": {"method": "r²SCAN+rVV10", "program": "our DFT code", "energy_above_hull_meV_per_atom": 1, "magnetic_order": "ferromagnetic", "kind_of_order_is_decided_in_this_method": false}, "notes_on_the_results": {"notes": ["The remaining notes are on the crystal's structure and ground state.", "The magnetic order is undecided, since the lowest states are too close to rank with confidence.", "r²SCAN puts europium's filled 4f states too high, which often closes a gap, and then makes its magnetic order unreliable. In that functional the crystal's electrons nearly fill whole bands, so the real one may well be a semiconductor.", "Spin–orbit coupling takes the ground state's density of states at the Fermi level from 0.01 to 0.08 per eV per atom.", "r²SCAN+rVV10 can choose the wrong magnetic order in a metal."]}, "run_times": {"this_property": ["Our DFT code, r²SCAN+rVV10 single point with Bader charges (9 atoms, 324 k-points, spin-polarised): 38 s on 16 vCPUs (AMD EPYC)."]}}